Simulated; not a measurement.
{"material": "amorphous Al₀.₈Ti₀.₂O₁.₆ on Si₃Ge", "family": "amorphous insulators on silicon, germanium and other cubic channels", "design": {"channel": "Si3Ge", "host": "Al", "guest": "Ti", "share": 0.2, "nitrogen": 0}, "what": "one periodic stack of amorphous Al₀.₈Ti₀.₂O₁.₆ and Si₃Ge(001), with two interfaces", "formula": "Al40Ti10Ge24O96Si64", "method": "A stack is periodic, with two abrupt interfaces on Si₃Ge(001), and has no native oxide, interlayer, hydrogen or fixed charge. The insulator has just enough extra anions to take the electrons of the faces' cut bonds. The channel is an unstrained, ordered cell of eight atoms, and not a random alloy. The insulator was melted and quenched between the faces by the learned potential PET-MAD, with every mass set to 25 u, under restraints that keep the channel whole, its back bonds free of anions, the anions apart and the film unpolarised. Then r²SCAN relaxed it for up to about eight steps at one k-point, with the channel's inner planes held, and lined up the two sides by the potentials at their atoms. The insulator's edges are medians over 6 cells of the glass alone, which PET-MAD quenched and r²SCAN relaxed. They are from PBE0 with 1/ε∞ of exact exchange, in one snapshot of PET-MAD's zero-point and 300 K vibrations. The channel's edges are HSE06's at r²SCAN's lattice, with the valence edge raised as spin–orbit coupling raises r²SCAN's. The code is our DFT code, but for the channel's lattice and spin–orbit shift and the glass's ε∞, which are VASP's.", "check_against_measurements": {"summary": "This method failed its check, against internal photoemission from one group on 12 channels and photoemission from seven groups on silicon. Between channels, a change in the insulator's conduction edge over the channel's valence edge was 0.68 eV off (root mean square), where 0.5 was allowed and predicting no change gives 0.70. A change of insulator was 0.69 eV off for electrons, against 0.64, and 0.87 for holes, against 0.92. Without silica, both were about twice as far off as predicting no change. Against internal photoemission, the conduction edges of insulators other than silica lay 0.5 eV too low on silicon, on average, and 0.5 eV too high on germanium. Barriers for holes were 0.7 eV too high on average, and Al₂O₃'s and HfO₂'s on silicon 0.9 to 2.3 eV too high. Nine of the alloy channels weren't compared, SiGe among them. The channel's gap, which the barrier for electrons subtracts, is unchecked, as are the density, the permittivity and the bonds.", "properties": {}}, "caveats": ["The potential feels no long-range field, and it sets where the ions near the interface end up, and so the interface's dipole. Melting eight pairs again in r²SCAN moved their mean barriers by up to 0.7 eV, and the standard errors leave that out.", "A stack has a gap if r²SCAN gives it over 0.3 eV at its one k-point. The others are averaged in, and the mean is unsound if they are the majority.", "By our own rule, a cell is partly crystallised if its cations' strongest Bragg peak is over half a perfect crystal's. Glassy ones have 0.15 to 0.4 of it, and some lie between.", "The hybrid's gaps of these glasses can miss those of real films by about 2 eV either way. Silica's is 9.9 eV against a measured 8.9 (Afanas'ev and Stesmans, 2000)."], "against_photoemission": "This very pair wasn't compared. In the check's Al₂O₃ on Si, the insulator's conduction edge over the channel's valence edge is 1.37 eV below the median of 4 series of measurements (whose values span 0.6 eV), and the barrier for holes is 1.87 eV above the median of 6 series of measurements (whose values span 1.0 eV). This design may miss by another amount.", "this_stack": {"electron_barrier_ev": null, "hole_barrier_ev": null, "r2scan_gap_at_one_k_point_ev": 0.203}, "mean_of_all_stacks": {"electron_barrier_ev": null, "hole_barrier_ev": null, "percent_with_a_gap": 20.0}, "partly_crystallised": false, "strongest_bragg_peak_of_the_cations": 0.212, "mean_atom_of_the_channel_faces": {"bonds_to_insulator_anions": 2.125, "bonds_to_insulator_cations": 0.188, "bonds_along_the_face": 0.0, "share_with_under_four_bonds": 0.125}, "largest_force_left_ev_angstrom": 0.125, "quench_ps": 13.8, "structure_from_learned_potential": {"lattice_angstrom": [[10.99, 0.0, 0.0], [0.0, 10.99, 0.0], [0.0, 0.0, 30.417]], "sites_fractional": [["Si", 0.9736, 0.9962, 0.4613], ["Si", 0.283, 0.2756, 0.4516], ["Si", 0.0197, 0.5338, 0.4585], ["Si", 0.2292, 0.7339, 0.454], ["Si", 0.5204, 0.0399, 0.4517], ["Si", 0.7356, 0.2291, 0.4503], ["Si", 0.4689, 0.4956, 0.4536], ["Si", 0.7746, 0.7924, 0.4608], ["Ge", 0.1196, 0.3773, 0.4127], ["Si", 0.385, 0.1408, 0.4041], ["Ge", 0.116, 0.8803, 0.413], ["Si", 0.3688, 0.6317, 0.4064], ["Ge", 0.6235, 0.3843, 0.4118], ["Si", 0.8735, 0.1211, 0.4066], ["Ge", 0.6255, 0.8827, 0.4114], ["Si", 0.8809, 0.6446, 0.4129], ["Si", 0.0009, 0.2503, 0.3638], ["Ge", 0.2509, 0.0044, 0.3643], ["Si", 0.0009, 0.7556, 0.3626], ["Ge", 0.2464, 0.4997, 0.362], ["Si", 0.5089, 0.2596, 0.3601], ["Ge", 0.7501, 0.998, 0.3607], ["Si", 0.502, 0.7524, 0.3636], ["Ge", 0.755, 0.5093, 0.3655], ["Si", 0.1236, 0.1264, 0.3162], ["Si", 0.3764, 0.3736, 0.3162], ["Si", 0.1236, 0.6264, 0.3162], ["Si", 0.3764, 0.8736, 0.3162], ["Si", 0.6236, 0.1264, 0.3162], ["Si", 0.8764, 0.3736, 0.3162], ["Si", 0.6236, 0.6264, 0.3162], ["Si", 0.8764, 0.8736, 0.3162], ["Si", 0.9986, 0.0014, 0.272], ["Si", 0.2514, 0.2486, 0.272], ["Si", 0.9986, 0.5014, 0.272], ["Si", 0.2514, 0.7486, 0.272], ["Si", 0.4986, 0.0014, 0.272], ["Si", 0.7514, 0.2486, 0.272], ["Si", 0.4986, 0.5014, 0.272], ["Si", 0.7514, 0.7486, 0.272], ["Ge", 0.1236, 0.3736, 0.2268], ["Si", 0.3764, 0.1264, 0.2268], ["Ge", 0.1236, 0.8736, 0.2268], ["Si", 0.3764, 0.6264, 0.2268], ["Ge", 0.6236, 0.3736, 0.2268], ["Si", 0.8764, 0.1264, 0.2268], ["Ge", 0.6236, 0.8736, 0.2268], ["Si", 0.8764, 0.6264, 0.2268], ["Si", 0.9986, 0.2486, 0.1807], ["Ge", 0.2514, 0.0014, 0.1807], ["Si", 0.9986, 0.7486, 0.1807], ["Ge", 0.2514, 0.5014, 0.1807], ["Si", 0.4986, 0.2486, 0.1807], ["Ge", 0.7514, 0.0014, 0.1807], ["Si", 0.4986, 0.7486, 0.1807], ["Ge", 0.7514, 0.5014, 0.1807], ["Si", 0.1236, 0.1264, 0.1355], ["Si", 0.3764, 0.3736, 0.1355], ["Si", 0.1236, 0.6264, 0.1355], ["Si", 0.3764, 0.8736, 0.1355], ["Si", 0.6236, 0.1264, 0.1355], ["Si", 0.8764, 0.3736, 0.1355], ["Si", 0.6236, 0.6264, 0.1355], ["Si", 0.8764, 0.8736, 0.1355], ["Si", 0.9984, 0.9989, 0.0897], ["Si", 0.2489, 0.2506, 0.0915], ["Si", 0.9932, 0.5035, 0.091], ["Si", 0.2511, 0.7471, 0.0916], ["Si", 0.5026, 0.0049, 0.0883], ["Si", 0.7515, 0.2523, 0.0909], ["Si", 0.5003, 0.4958, 0.0913], ["Si", 0.7569, 0.7469, 0.0905], ["Ge", 0.088, 0.3432, 0.0499], ["Si", 0.3768, 0.1402, 0.0431], ["Ge", 0.1103, 0.8528, 0.0451], ["Si", 0.3707, 0.6163, 0.0471], ["Ge", 0.6109, 0.3589, 0.0441], ["Si", 0.8933, 0.1442, 0.0459], ["Ge", 0.6445, 0.8811, 0.0436], ["Si", 0.8908, 0.6396, 0.0429], ["Si", 0.0038, 0.1896, 0.9751], ["Ge", 0.2373, 0.0022, 0.006], ["Si", 0.0829, 0.7068, 0.9803], ["Ge", 0.2161, 0.478, 0.0065], ["Si", 0.4197, 0.2748, 0.9795], ["Ge", 0.7183, 0.0697, 0.0033], ["Si", 0.4853, 0.7665, 0.0083], ["Ge", 0.7446, 0.5057, 0.0058], ["O", 0.7925, 0.6034, 0.8184], ["Al", 0.7145, 0.0811, 0.6037], ["Al", 0.0528, 0.7856, 0.8082], ["Al", 0.8429, 0.9204, 0.5569], ["O", 0.0135, 0.4424, 0.8755], ["O", 0.6512, 0.5246, 0.6456], ["O", 0.146, 0.86, 0.7544], ["Al", 0.0019, 0.9366, 0.739], ["Al", 0.6233, 0.6255, 0.5288], ["O", 0.3221, 0.7973, 0.8882], ["O", 0.4447, 0.3508, 0.6428], ["O", 0.6458, 0.1393, 0.8305], ["O", 0.9594, 0.499, 0.5057], ["O", 0.826, 0.6585, 0.6699], ["Al", 0.674, 0.3893, 0.9298], ["Al", 0.3229, 0.9648, 0.6135], ["Al", 0.9619, 0.4265, 0.7156], ["O", 0.3303, 0.0657, 0.862], ["O", 0.567, 0.0014, 0.8974], ["Al", 0.1612, 0.1288, 0.5325], ["Ti", 0.6375, 0.528, 0.8262], ["O", 0.3451, 0.5906, 0.6536], ["Al", 0.5048, 0.8778, 0.7004], ["O", 0.0557, 0.6114, 0.8036], ["O", 0.828, 0.2645, 0.4902], ["O", 0.1372, 0.1307, 0.9813], ["Ti", 0.3212, 0.2376, 0.8302], ["O", 0.0386, 0.0816, 0.7119], ["Al", 0.0445, 0.8582, 0.6389], ["Al", 0.2795, 0.9147, 0.8506], ["O", 0.9279, 0.8125, 0.7705], ["Al", 0.9606, 0.4683, 0.934], ["O", 0.8519, 0.6435, 0.5908], ["Al", 0.5544, 0.842, 0.6041], ["O", 0.1205, 0.13, 0.8905], ["Ti", 0.4787, 0.5, 0.6549], ["Al", 0.7119, 0.6575, 0.6196], ["O", 0.8177, 0.4107, 0.9607], ["O", 0.7014, 0.2376, 0.9067], ["O", 0.2448, 0.0118, 0.5577], ["O", 0.7163, 0.152, 0.7547], ["O", 0.8088, 0.4618, 0.7286], ["O", 0.3958, 0.977, 0.7326], ["O", 0.4188, 0.7575, 0.727], ["Al", 0.4022, 0.1355, 0.7306], ["O", 0.9512, 0.7528, 0.8545], ["O", 0.2251, 0.7114, 0.9684], ["Al", 0.2588, 0.0983, 0.916], ["O", 0.6395, 0.3891, 0.7981], ["O", 0.7851, 0.1091, 0.6594], ["O", 0.2502, 0.1953, 0.4934], ["Ti", 0.7771, 0.0336, 0.8089], ["O", 0.9977, 0.4851, 0.6047], ["Ti", 0.3865, 0.6706, 0.8481], ["Al", 0.6748, 0.0946, 0.7033], ["O", 0.9482, 0.3138, 0.6751], ["Al", 0.8972, 0.7551, 0.9095], ["O", 0.4487, 0.2015, 0.7803], ["Ti", 0.8695, 0.4945, 0.5569], ["Ti", 0.6565, 0.8762, 0.8779], ["O", 0.6947, 0.9239, 0.5862], ["O", 0.0663, 0.3844, 0.7569], ["Al", 0.965, 0.6132, 0.6393], ["O", 0.5272, 0.1586, 0.6939], ["O", 0.7548, 0.8204, 0.9186], ["O", 0.5918, 0.692, 0.5807], ["Al", 0.0537, 0.0778, 0.8368], ["O", 0.0296, 0.3134, 0.9434], ["O", 0.1322, 0.6277, 0.4688], ["O", 0.3481, 0.8266, 0.809], ["O", 0.2449, 0.3273, 0.8782], ["O", 0.945, 0.207, 0.857], ["O", 0.0794, 0.2496, 0.5584], ["Al", 0.4182, 0.6046, 0.746], ["O", 0.1815, 0.4027, 0.6486], ["O", 0.5689, 0.7223, 0.8718], ["O", 0.1656, 0.161, 0.8045], ["O", 0.9402, 0.0347, 0.7915], ["O", 0.3731, 0.3872, 0.467], ["O", 0.8318, 0.0863, 0.5626], ["Al", 0.1669, 0.2595, 0.7588], ["O", 0.8884, 0.5958, 0.9082], ["O", 0.3831, 0.8728, 0.0025], ["O", 0.868, 0.902, 0.4894], ["O", 0.645, 0.7776, 0.6539], ["Al", 0.5566, 0.6201, 0.919], ["O", 0.0963, 0.7063, 0.641], ["O", 0.4632, 0.2781, 0.8657], ["O", 0.1835, 0.9429, 0.6488], ["Ti", 0.9139, 0.2187, 0.5389], ["O", 0.0636, 0.158, 0.6348], ["Ti", 0.0625, 0.3351, 0.62], ["O", 0.0709, 0.551, 0.9725], ["O", 0.3132, 0.3882, 0.968], ["Al", 0.3844, 0.3864, 0.9055], ["O", 0.9257, 0.8831, 0.6866], ["Al", 0.1821, 0.0999, 0.6693], ["Al", 0.3307, 0.8146, 0.9465], ["Al", 0.1767, 0.5078, 0.7836], ["Al", 0.5706, 0.1589, 0.8822], ["O", 0.2785, 0.8011, 0.4969], ["Al", 0.8383, 0.1524, 0.8962], ["Al", 0.0747, 0.2907, 0.8846], ["O", 0.6405, 0.5522, 0.9627], ["O", 0.253, 0.1863, 0.7164], ["Al", 0.9404, 0.1541, 0.6725], ["O", 0.7181, 0.7126, 0.7387], ["O", 0.5297, 0.5239, 0.715], ["O", 0.4155, 0.873, 0.5746], ["O", 0.3771, 0.1799, 0.9411], ["O", 0.8043, 0.0142, 0.8679], ["O", 0.7151, 0.7373, 0.5044], ["O", 0.4525, 0.9903, 0.494], ["Al", 0.1934, 0.5611, 0.6747], ["O", 0.0254, 0.0745, 0.5035], ["O", 0.2577, 0.9621, 0.9463], ["Al", 0.7933, 0.7466, 0.7893], ["O", 0.2601, 0.5625, 0.735], ["O", 0.4826, 0.7332, 0.9543], ["O", 0.5778, 0.1489, 0.6042], ["O", 0.4179, 0.546, 0.8962], ["O", 0.3252, 0.1183, 0.637], ["O", 0.7153, 0.5015, 0.542], ["O", 0.0339, 0.5479, 0.6906], ["O", 0.9001, 0.1152, 0.9477], ["Al", 0.3073, 0.8553, 0.7544], ["Al", 0.4666, 0.1949, 0.639], ["O", 0.644, 0.4891, 0.8843], ["O", 0.1209, 0.9204, 0.8384], ["O", 0.8616, 0.3259, 0.5771], ["O", 0.4591, 0.9151, 0.6476], ["O", 0.5196, 0.3487, 0.9467], ["O", 0.9583, 0.8857, 0.5921], ["O", 0.7107, 0.8738, 0.8129], ["Ti", 0.7074, 0.5634, 0.7055], ["Al", 0.3469, 0.9167, 0.5257], ["Al", 0.9479, 0.5814, 0.8499], ["O", 0.4961, 0.6026, 0.7994], ["Al", 0.7713, 0.8126, 0.6918], ["O", 0.5089, 0.5723, 0.4958], ["O", 0.269, 0.3596, 0.7904], ["O", 0.2723, 0.586, 0.8248], ["Al", 0.6072, 0.2367, 0.7874], ["O", 0.6593, 0.9361, 0.7116], ["O", 0.631, 0.1323, 0.4675], ["O", 0.9995, 0.7901, 0.9501]]}, "structure_after_r2scan": {"lattice_angstrom": [[10.99, 0.0, 0.0], [0.0, 10.99, 0.0], [0.0, 0.0, 30.417]], "sites_fractional": [["Si", 0.978, 0.9929, 0.4531], ["Si", 0.2863, 0.2771, 0.4532], ["Si", 0.0204, 0.5263, 0.4575], ["Si", 0.2271, 0.727, 0.4502], ["Si", 0.5206, 0.0339, 0.4509], ["Si", 0.737, 0.2203, 0.4475], ["Si", 0.4723, 0.4952, 0.4495], ["Si", 0.7775, 0.7878, 0.4575], ["Ge", 0.1209, 0.3724, 0.4132], ["Si", 0.3843, 0.1392, 0.4054], ["Ge", 0.1206, 0.8774, 0.4097], ["Si", 0.3664, 0.6261, 0.4036], ["Ge", 0.6255, 0.3796, 0.4114], ["Si", 0.8752, 0.1209, 0.4027], ["Ge", 0.6203, 0.8742, 0.4113], ["Si", 0.8789, 0.6352, 0.4129], ["Si", 0.0019, 0.251, 0.3621], ["Ge", 0.2529, 0.0048, 0.3631], ["Si", 0.9984, 0.7525, 0.3622], ["Ge", 0.2431, 0.4952, 0.3608], ["Si", 0.5072, 0.2569, 0.3603], ["Ge", 0.7469, 0.994, 0.3602], ["Si", 0.4989, 0.7489, 0.3621], ["Ge", 0.7539, 0.5059, 0.3643], ["Si", 0.1236, 0.1264, 0.3162], ["Si", 0.3764, 0.3736, 0.3162], ["Si", 0.1236, 0.6264, 0.3162], ["Si", 0.3764, 0.8736, 0.3162], ["Si", 0.6236, 0.1264, 0.3162], ["Si", 0.8764, 0.3736, 0.3162], ["Si", 0.6236, 0.6264, 0.3162], ["Si", 0.8764, 0.8736, 0.3162], ["Si", 0.9986, 0.0014, 0.272], ["Si", 0.2514, 0.2486, 0.272], ["Si", 0.9986, 0.5014, 0.272], ["Si", 0.2514, 0.7486, 0.272], ["Si", 0.4986, 0.0014, 0.272], ["Si", 0.7514, 0.2486, 0.272], ["Si", 0.4986, 0.5014, 0.272], ["Si", 0.7514, 0.7486, 0.272], ["Ge", 0.1236, 0.3736, 0.2268], ["Si", 0.3764, 0.1264, 0.2268], ["Ge", 0.1236, 0.8736, 0.2268], ["Si", 0.3764, 0.6264, 0.2268], ["Ge", 0.6236, 0.3736, 0.2268], ["Si", 0.8764, 0.1264, 0.2268], ["Ge", 0.6236, 0.8736, 0.2268], ["Si", 0.8764, 0.6264, 0.2268], ["Si", 0.9986, 0.2486, 0.1807], ["Ge", 0.2514, 0.0014, 0.1807], ["Si", 0.9986, 0.7486, 0.1807], ["Ge", 0.2514, 0.5014, 0.1807], ["Si", 0.4986, 0.2486, 0.1807], ["Ge", 0.7514, 0.0014, 0.1807], ["Si", 0.4986, 0.7486, 0.1807], ["Ge", 0.7514, 0.5014, 0.1807], ["Si", 0.1236, 0.1264, 0.1355], ["Si", 0.3764, 0.3736, 0.1355], ["Si", 0.1236, 0.6264, 0.1355], ["Si", 0.3764, 0.8736, 0.1355], ["Si", 0.6236, 0.1264, 0.1355], ["Si", 0.8764, 0.3736, 0.1355], ["Si", 0.6236, 0.6264, 0.1355], ["Si", 0.8764, 0.8736, 0.1355], ["Si", 0.003, 0.001, 0.0905], ["Si", 0.2513, 0.2462, 0.0922], ["Si", 0.9888, 0.5058, 0.0911], ["Si", 0.2466, 0.7472, 0.091], ["Si", 0.5027, 0.002, 0.0872], ["Si", 0.7516, 0.2548, 0.0909], ["Si", 0.5016, 0.4903, 0.0911], ["Si", 0.7565, 0.7496, 0.0871], ["Ge", 0.0863, 0.3408, 0.0547], ["Si", 0.3687, 0.1313, 0.042], ["Ge", 0.0973, 0.8486, 0.0448], ["Si", 0.3642, 0.6057, 0.0484], ["Ge", 0.6033, 0.3431, 0.043], ["Si", 0.9241, 0.1685, 0.0481], ["Ge", 0.6377, 0.8795, 0.0392], ["Si", 0.8856, 0.6292, 0.0371], ["Si", 0.9886, 0.1648, 0.9721], ["Ge", 0.2368, 0.9785, 0.0067], ["Si", 0.0459, 0.6825, 0.9806], ["Ge", 0.1998, 0.4654, 0.0016], ["Si", 0.3921, 0.2497, 0.9764], ["Ge", 0.7253, 0.0909, 0.0066], ["Si", 0.4732, 0.754, 0.0068], ["Ge", 0.7309, 0.4879, 0.0032], ["O", 0.7685, 0.5651, 0.8155], ["Al", 0.697, 0.0445, 0.6023], ["Al", 0.0279, 0.7568, 0.8051], ["Al", 0.8064, 0.8681, 0.5544], ["O", 0.9889, 0.414, 0.8716], ["O", 0.6219, 0.4824, 0.6442], ["O", 0.1278, 0.8081, 0.7506], ["Al", 0.9903, 0.8687, 0.726], ["Al", 0.634, 0.622, 0.5239], ["O", 0.2898, 0.7648, 0.8885], ["O", 0.4165, 0.3096, 0.6428], ["O", 0.6156, 0.1111, 0.8326], ["O", 0.9665, 0.4821, 0.5053], ["O", 0.7992, 0.6108, 0.6685], ["Al", 0.6487, 0.3653, 0.9303], ["Al", 0.3052, 0.9281, 0.6103], ["Al", 0.9382, 0.3883, 0.7153], ["O", 0.2994, 0.0392, 0.8615], ["O", 0.5366, 0.9719, 0.8988], ["Al", 0.1565, 0.1154, 0.5296], ["Ti", 0.6136, 0.4887, 0.8236], ["O", 0.3226, 0.5544, 0.6521], ["Al", 0.4824, 0.835, 0.699], ["O", 0.0317, 0.5839, 0.8023], ["O", 0.8308, 0.2459, 0.4887], ["O", 0.127, 0.1132, 0.9733], ["Ti", 0.2952, 0.2028, 0.8309], ["O", 0.0144, 0.0214, 0.708], ["Al", 0.0247, 0.8106, 0.6291], ["Al", 0.2527, 0.8858, 0.8513], ["O", 0.9044, 0.7867, 0.7659], ["Al", 0.94, 0.4431, 0.931], ["O", 0.8298, 0.5953, 0.5906], ["Al", 0.534, 0.8031, 0.604], ["O", 0.0898, 0.0996, 0.8883], ["Ti", 0.4522, 0.4589, 0.6549], ["Al", 0.6885, 0.6118, 0.6187], ["O", 0.798, 0.3876, 0.9577], ["O", 0.6707, 0.2072, 0.9096], ["O", 0.2404, 0.9959, 0.5542], ["O", 0.684, 0.1092, 0.7552], ["O", 0.783, 0.4196, 0.7269], ["O", 0.3707, 0.9367, 0.7299], ["O", 0.4, 0.717, 0.728], ["Al", 0.3753, 0.0952, 0.7294], ["O", 0.9094, 0.7279, 0.8475], ["O", 0.1943, 0.6914, 0.9742], ["Al", 0.2224, 0.0761, 0.9196], ["O", 0.612, 0.3513, 0.7944], ["O", 0.7653, 0.0708, 0.6591], ["O", 0.2474, 0.2008, 0.4958], ["Ti", 0.7483, 0.0045, 0.8102], ["O", 0.9776, 0.441, 0.6038], ["Ti", 0.3626, 0.6436, 0.8477], ["Al", 0.6512, 0.0547, 0.7025], ["O", 0.9305, 0.2705, 0.6768], ["Al", 0.8714, 0.729, 0.9057], ["O", 0.4192, 0.1607, 0.7795], ["Ti", 0.8612, 0.4558, 0.5516], ["Ti", 0.6299, 0.8507, 0.8783], ["O", 0.6732, 0.8868, 0.5902], ["O", 0.0438, 0.3535, 0.7569], ["Al", 0.9406, 0.5686, 0.6381], ["O", 0.5031, 0.1188, 0.6936], ["O", 0.7265, 0.7856, 0.9179], ["O", 0.5833, 0.661, 0.5768], ["Al", 0.0257, 0.0486, 0.8359], ["O", 0.0066, 0.2884, 0.9406], ["O", 0.1297, 0.6238, 0.4675], ["O", 0.3271, 0.8005, 0.8097], ["O", 0.2171, 0.2963, 0.877], ["O", 0.9117, 0.182, 0.8585], ["O", 0.0619, 0.2187, 0.5596], ["Al", 0.3943, 0.5639, 0.7463], ["O", 0.1631, 0.3656, 0.6491], ["O", 0.539, 0.6963, 0.8706], ["O", 0.136, 0.1337, 0.8038], ["O", 0.9045, 0.0132, 0.7974], ["O", 0.3774, 0.39, 0.468], ["O", 0.8083, 0.0415, 0.5584], ["Al", 0.1478, 0.2312, 0.7584], ["O", 0.8684, 0.5701, 0.9043], ["O", 0.3689, 0.8583, 0.9999], ["O", 0.874, 0.8964, 0.4742], ["O", 0.6173, 0.7294, 0.6538], ["Al", 0.5306, 0.5956, 0.9179], ["O", 0.0755, 0.6599, 0.6372], ["O", 0.4358, 0.2525, 0.8644], ["O", 0.1594, 0.9002, 0.6418], ["Ti", 0.8977, 0.1772, 0.5373], ["O", 0.043, 0.1185, 0.6344], ["Ti", 0.0461, 0.296, 0.6204], ["O", 0.0515, 0.5243, 0.9669], ["O", 0.284, 0.3606, 0.9636], ["Al", 0.3564, 0.3607, 0.9036], ["O", 0.9047, 0.825, 0.6777], ["Al", 0.1602, 0.0541, 0.6675], ["Al", 0.3018, 0.7852, 0.9471], ["Al", 0.153, 0.4773, 0.7827], ["Al", 0.5385, 0.1305, 0.8844], ["O", 0.2837, 0.7939, 0.4917], ["Al", 0.8076, 0.1237, 0.8972], ["Al", 0.0451, 0.2622, 0.8819], ["O", 0.6209, 0.5267, 0.9592], ["O", 0.224, 0.1453, 0.7158], ["Al", 0.9207, 0.1118, 0.6723], ["O", 0.7008, 0.6738, 0.7386], ["O", 0.5042, 0.483, 0.7148], ["O", 0.4045, 0.8463, 0.5713], ["O", 0.3581, 0.152, 0.9375], ["O", 0.77, 0.9841, 0.871], ["O", 0.735, 0.7557, 0.5108], ["O", 0.4572, 0.9861, 0.4948], ["Al", 0.1699, 0.526, 0.6727], ["O", 0.0249, 0.0634, 0.4983], ["O", 0.2357, 0.9344, 0.9455], ["Al", 0.7748, 0.7167, 0.7907], ["O", 0.2361, 0.5264, 0.7332], ["O", 0.4567, 0.7076, 0.9539], ["O", 0.5603, 0.113, 0.6046], ["O", 0.3913, 0.5203, 0.8951], ["O", 0.306, 0.0755, 0.6379], ["O", 0.7188, 0.4886, 0.5279], ["O", 0.0091, 0.509, 0.6893], ["O", 0.875, 0.0906, 0.9489], ["Al", 0.2891, 0.8151, 0.7543], ["Al", 0.4464, 0.1555, 0.6388], ["O", 0.6176, 0.4551, 0.8816], ["O", 0.0959, 0.8889, 0.8349], ["O", 0.8373, 0.2888, 0.573], ["O", 0.4322, 0.8673, 0.6464], ["O", 0.4924, 0.3267, 0.9458], ["O", 0.9357, 0.8357, 0.5835], ["O", 0.6869, 0.8418, 0.813], ["Ti", 0.6816, 0.524, 0.7057], ["Al", 0.3478, 0.9063, 0.5225], ["Al", 0.9201, 0.5501, 0.8467], ["O", 0.4733, 0.5665, 0.7992], ["Al", 0.7462, 0.7681, 0.6897], ["O", 0.5247, 0.5887, 0.4859], ["O", 0.2482, 0.3289, 0.7896], ["O", 0.2503, 0.5599, 0.8217], ["Al", 0.5765, 0.1978, 0.7872], ["O", 0.6372, 0.8951, 0.708], ["O", 0.6336, 0.1245, 0.4653], ["O", 0.9808, 0.7648, 0.9437]]}, "definitions": "The barrier for holes is the channel's valence edge less the insulator's, and that for electrons is the insulator's conduction edge less the channel's. By our own rule, the glass's valence edge passes over one filled level for every 20 anions, which in oxides usually puts it 0.2 to 0.7 eV under the highest, and with nitrogen can put it further. Its conduction edge passes over up to as many empty levels that are spread over fewer than ten atoms.", "notes_on_the_results": {"why_null": "Most of this design's stacks have no gap, so charge can cross their interfaces and pin the line-up. The mean barriers are left null, as are those of each stack with no gap."}, "run_times": ["r²SCAN and HSE06 on the channel's crystal in our DFT code (8 atoms): 120 s on 16 vCPUs (Intel Xeon).", "melt, quench and vibrations of the glass with PET-MAD, 6 runs (117 atoms): 1,139 to 1,204 s each on 4 vCPUs (Intel Xeon).", "r²SCAN relaxation of the glass in our DFT code, 6 runs (117 atoms): 172 to 680 s each on 16 vCPUs (AMD EPYC, Intel Xeon).", "levels of the glass in our DFT code, once with HSE06 and twice with dielectric-dependent PBE0, 6 runs (117 atoms): 210 to 465 s each on 16 vCPUs (AMD EPYC).", "melt and quench of the insulator on the channel with PET-MAD, 10 runs (234 atoms): 665 to 1,582 s each on 16 vCPUs (AMD EPYC, Intel Xeon).", "r²SCAN relaxation of the stack in our DFT code, 10 runs (234 atoms): 103 to 419 s each on 16 vCPUs (AMD EPYC, Intel Xeon)."]}